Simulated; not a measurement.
{"subject": "A step of wet etching: the Si–H bond of Si(SiH₃)₂(OH)–H, attacked in water by peracetic acid with HF, as an oxidant, with 3 further water molecules", "context": "The cluster is a free molecule that stands for one site of silicon, with no lattice to hold it. The etchant is met in mixtures of HF, H₂O₂ and acetic acid. Clusters and etchants are crossed systematically, so this needn't be a workable etch, and one step's rate isn't a film's etch rate.", "cluster_smiles": "O[Si:1]([SiH3])([SiH3])[H:2]", "etchant_smiles": "[OH:3][O:4]C(C)=O.F", "numbered_atoms": "1 is the centre, 2 leaves it, and 3 or an atom like it attacks, and parts from 4. Protons on N, O, S and halogens are free to move, so the names are of the starting forms.", "total_charge": 0, "method": {"search": "A learned potential (OrbMol-v2), with a correction for the solvent that we fitted to DFT, searched at random for the complexes, intermediates and saddles, with protons passing directly or by way of the other molecules. It kept only paths on which the named etchant breaks the named bond, though a water may bind the centre too, and which leave the cluster's other bonds whole. So an attack by another of the molecules, on another bond or on a capping group may be faster. Most of that search ran on a quicker network that we taught to copy the potential, which then refined the lowest. A further search sought only a 1,2-shift, in which the oxidant's O binds one end of the bond, and the other end moves on to it as the oxidant splits. All structures are closed shells, so no path by way of radicals, or of the solid's own electrons and holes, was searched.", "structures_and_vibrations": "B3LYP-D4 in PySCF, in a C-PCM continuum of water with SMD's radii (but at least 2 Å for metals), then converged the lowest candidates, followed each saddle downhill to both its ends by relaxations in short steps, and gave the vibrations, by differences of its forces. Its basis is def2-SVP on H to F, and def2-TZVP on heavier atoms without the main groups' f functions, with diffuse functions on N, chalcogens and halogens. Every structure, vibration and energy here is from DFT or beyond. ", "energies": "Final energies are single points by PySCF, in the def2-TZVPD basis with density fitting, in SMD's continuum of water at 25 °C, with SMD18's radii for Br and I and at least 2 Å for each metal. Elements past Kr have def2's scalar-relativistic core potentials, and there is no other relativity, no spin–orbit coupling and no counterpoise correction. The second continuum is C-PCM, with 1.2 times the van der Waals radii (1.32 Å for H, and at least 2.4 Å for metals) and no surface tensions. The values in a vacuum are on the same structures. There most ions with two or more negative charges don't bind their last electrons, which only the basis holds in. CCSD(T) is a composite estimate of its basis limit in a vacuum, with ωB97M-V's solvation energy added: Hartree–Fock in quadruple zeta, MP2's correlation extrapolated from triple and quadruple zeta (both by PySCF), and Psi4's DLPNO-CCSD(T) less its local MP2 in triple zeta, with its normal cut-offs, but for a tight one on pairs and looser ones on triples. The bases are jun-cc-pV(n+d)Z for H, B to F and Al to Cl, cc-pwCVnZ for the d block, and aug-cc-pwCVnZ less its highest diffuse shell for the heavier p block, with core potentials from Cu on. The d block's outer cores and the heavier p block's d shells are correlated, and other cores are frozen. On 14 small reactions of ours, the local approximation was 0.014 eV (0.6% of their mean size) from canonical CCSD(T) on average, and at most 0.04 eV (3%), and bound every complex a little too weakly.", "charges_and_bond_orders": "Charges, Wiberg's bond orders (both in intrinsic atomic orbitals) and frontier levels are ωB97M-V's in SMD. Atoms are numbered by their lines in that point's own structure, and angles are in degrees.", "free_energies": "A free energy adds to each method's energy the zero-point and thermal terms of a rigid rotor and harmonic oscillator, with Grimme's free-rotor entropy for soft modes, at 1 mol/L. Each state is the lowest arrangement that was found for it, with no symmetry number or entropy of conformers, so values are for one bond. Changes of conformer and of hydrogen bonds, the moves of protons away from an intermediate's centre or within the reactants' and products' complexes, and a metal's uptake of water are all taken to be fast.", "barriers_and_rates": "The barrier is the largest rise in free energy along the path, from the separate reactants, their complex, or any intermediate that is reached before that rise's top. B3LYP-D4, with estimated thermal terms, judges which minima off the path are so reached. But where such a minimum seemed deep enough to raise the barrier, and its way in lay within about 30 kJ/mol of that top, ωB97M-V at 25 °C settles it for all methods. Every method's barrier is along the path that is lowest by ωB97M-V, which needn't be its own lowest. Rates are Eyring's, with no tunnelling or recrossing. The continuum is that of pure water at 25 °C at every temperature, which is a rough stand-in for a hot or concentrated bath, and its own entropy is counted in the energy. Bringing molecules together costs a gas's entropy here, so a barrier from the separate reactants probably grows too fast with temperature, by roughly 15 kJ/mol in 100 K, and these rates give no reliable activation energy."}, "known_errors": "These calculations missed their check against measurements, in every method. On 31 measured rates of molecules in water, ωB97M-V's barriers are 13 kJ/mol (17%) off on average, which is over a hundredfold in rate. It orders 49 of 53 clearly different pairs of molecules' rates rightly, but its differences are about as far off as the measured ones are large. Against 19 etch rates of Si, Ge and their compounds, each taken as one site's barrier, it's 27 kJ/mol (30%) off, and orders only 16 of 21 clear pairs rightly, so it doesn't predict selectivities. Its 22 activation energies are 30 kJ/mol (51%) too low on average. No molecule tested an oxidation, fluoride's attack on Si, or any bond of Si or Ge but Si–O, and nothing tested HfO₂, ZrO₂, a low-k film or any III–V compound but AlN. For Si–Si and Si–H bonds, ωB97M-V's barriers are 4 kJ/mol (5%) off on average against five etch rates of silicon, in baths with no oxidant. In our oxidations by peroxides, ωB97M-V is on average 14 kJ/mol (about 12% of the barrier) above CCSD(T) at 100 highest saddles whose O–O is over 1.7 Å, by up to 49, but on average level with it at 292 shorter ones. So a barrier with a long O–O is probably too high, and its choice between two mechanisms with unlike O–O lengths is unreliable. The products' complex is the lowest oxidised form that was found, which may lie further steps beyond the last saddle. In our own tests, three new searches in place of the one, with an earlier and less thorough way of following them up, moved 102 barriers by 4 kJ/mol (6%) on average, 13 of them by over 10, and by at most 26. Converging and vibrating the structures again in a triple-zeta basis on every atom moved 21 smaller cases' barriers by 1.2 kJ/mol (1.4%) on average, and by at most 4. The forces leave out the grid's response. Adding it, on a finer grid, moved 34 structures' free energies by 0.3 kJ/mol on average (0.4% of a typical barrier), and by at most 3.", "separate_reactants": {"about": "The zero of every level is the cluster alone at 1 mol/L, and the etchant together with its waters at 1 mol/L, each in the continuum. That leaves out the coming together of C₂H₄O₃ and HF from a dilute bath, whose free energy is +7 kJ/mol by ωB97M-V at 1 mol/L, from three waters round each.", "cluster": {"centre": "Si2", "centre's_charge": 0.7, "centre's_neighbours": [{"atoms": "Si2–H6", "group": "H, which leaves", "length_ang": 1.486, "bond_order": 0.93, "charge": -0.14}, {"atoms": "Si2–O1", "group": "OH", "length_ang": 1.676, "bond_order": 0.74, "charge": -0.91, "hydrogen_bonds_accepted": 0, "angle_from_the_leaving_atom": 104}, {"atoms": "Si2–Si3", "group": "SiH₃", "length_ang": 2.355, "bond_order": 0.96, "charge": 0.35, "angle_from_the_leaving_atom": 110}, {"atoms": "Si2–Si4", "group": "SiH₃", "length_ang": 2.355, "bond_order": 0.96, "charge": 0.35, "angle_from_the_leaving_atom": 109}], "highest_filled_eV": -9.28, "lowest_empty_eV": 0.769}, "etchant_with_its_waters": {"molecules": "C₂H₄O₃ + HF + 3 H₂O", "highest_filled_eV": -11.069}}, "mechanism": "oxidation in several steps", "lowest_path_found": [{"point": "the reactants' complex", "molecules": "C₂H₄O₃ + Si₃H₈O + HF + 3 H₂O", "free_energy_at_25_C_kJ_per_mol": {"ωB97M-V": 15.2, "PBE0-D3(BJ)": 9.1, "r²SCAN-D4": 12.1, "LC-ωPBE-D3(BJ)": 11.6, "ωB97M-V in C-PCM": 21.3}, "energy_without_thermal_terms_by_ωB97M-V_kJ_per_mol": -41.3, "centre": "Si2", "centre's_charge": 0.67, "centre's_neighbours": [{"atoms": "Si2–H5", "group": "H, which leaves", "length_ang": 1.491, "bond_order": 0.91, "charge": -0.15}, {"atoms": "Si2–O1", "group": "OH", "length_ang": 1.679, "bond_order": 0.73, "charge": -0.88, "hydrogen_bonds_accepted": 1, "angle_from_the_leaving_atom": 109}, {"atoms": "Si2–Si3", "group": "SiH₃", "length_ang": 2.35, "bond_order": 0.98, "charge": 0.38, "angle_from_the_leaving_atom": 109}, {"atoms": "Si2–Si4", "group": "SiH₃", "length_ang": 2.355, "bond_order": 0.96, "charge": 0.34, "angle_from_the_leaving_atom": 109}]}, {"point": "saddle 1", "what": "Between the two ends of its descents, Si2–O6 forms and H28 moves from O6 to O13.", "unstable_mode_per_cm": "134i", "that_mode_mostly_changes": ["O6–H28", "O13–H28", "Si2–O6"], "free_energy_at_25_C_kJ_per_mol": {"ωB97M-V": 57.0, "PBE0-D3(BJ)": 54.2, "r²SCAN-D4": 51.0, "LC-ωPBE-D3(BJ)": 52.4, "ωB97M-V in C-PCM": 61.9}, "energy_without_thermal_terms_by_ωB97M-V_kJ_per_mol": 7.8, "note": "By ωB97M-V, with the thermal terms, it lies under a neighbouring minimum, and so is no barrier from that side.", "centre": "Si2", "centre's_charge": 0.66, "centre's_neighbours": [{"atoms": "Si2–H5", "group": "H, which leaves", "length_ang": 1.481, "bond_order": 0.91, "charge": -0.15}, {"atoms": "Si2–O1", "group": "OH", "length_ang": 1.817, "bond_order": 0.5, "charge": -0.82, "hydrogen_bonds_accepted": 1, "angle_from_the_leaving_atom": 91}, {"atoms": "Si2–Si3", "group": "SiH₃", "length_ang": 2.356, "bond_order": 0.96, "charge": 0.35, "angle_from_the_leaving_atom": 119}, {"atoms": "Si2–Si4", "group": "SiH₃", "length_ang": 2.349, "bond_order": 0.97, "charge": 0.37, "angle_from_the_leaving_atom": 119}, {"atoms": "Si2–O6", "group": "O(O)", "length_ang": 2.086, "bond_order": 0.3, "charge": -0.46, "hydrogen_bonds_accepted": 1, "angle_from_the_leaving_atom": 78}], "other_changing_bonds": [{"atoms": "O6–H28", "length_ang": 1.329, "bond_order": 0.31}, {"atoms": "O13–H28", "length_ang": 1.111, "bond_order": 0.52}]}, {"point": "intermediate 1", "what": "an adduct", "molecules": "Si₃C₂H₁₁O₄⁻ + HF + H₃O⁺ + 2 H₂O", "free_energy_at_25_C_kJ_per_mol": {"ωB97M-V": 57.9, "PBE0-D3(BJ)": 54.2, "r²SCAN-D4": 50.6, "LC-ωPBE-D3(BJ)": 52.3, "ωB97M-V in C-PCM": 65.4}, "energy_without_thermal_terms_by_ωB97M-V_kJ_per_mol": 6.6, "centre": "Si2", "centre's_charge": 0.66, "centre's_neighbours": [{"atoms": "Si2–H5", "group": "H, which leaves", "length_ang": 1.483, "bond_order": 0.9, "charge": -0.15}, {"atoms": "Si2–O1", "group": "OH", "length_ang": 1.853, "bond_order": 0.47, "charge": -0.81, "hydrogen_bonds_accepted": 1, "angle_from_the_leaving_atom": 89}, {"atoms": "Si2–Si3", "group": "SiH₃", "length_ang": 2.359, "bond_order": 0.96, "charge": 0.34, "angle_from_the_leaving_atom": 120}, {"atoms": "Si2–Si4", "group": "SiH₃", "length_ang": 2.35, "bond_order": 0.96, "charge": 0.37, "angle_from_the_leaving_atom": 120}, {"atoms": "Si2–O6", "group": "O(O)", "length_ang": 1.993, "bond_order": 0.36, "charge": -0.48, "hydrogen_bonds_accepted": 1, "angle_from_the_leaving_atom": 80}]}, {"point": "saddle 2", "what": "Between the two ends of its descents, H22 moves from O12 to O14, H26 moves from F11 to O1, H30 moves from O13 to O12 and H32 moves from O14 to F11.", "unstable_mode_per_cm": "266i", "that_mode_mostly_changes": ["O12–H30", "O13–H30"], "free_energy_at_25_C_kJ_per_mol": {"ωB97M-V": 62.2, "PBE0-D3(BJ)": 57.2, "r²SCAN-D4": 52.9, "LC-ωPBE-D3(BJ)": 54.7, "ωB97M-V in C-PCM": 70.8}, "energy_without_thermal_terms_by_ωB97M-V_kJ_per_mol": 9.6, "centre": "Si2", "centre's_charge": 0.64, "centre's_neighbours": [{"atoms": "Si2–H5", "group": "H, which leaves", "length_ang": 1.482, "bond_order": 0.9, "charge": -0.14}, {"atoms": "Si2–O1", "group": "OH₂", "length_ang": 1.952, "bond_order": 0.39, "charge": -0.76, "hydrogen_bonds_accepted": 0, "angle_from_the_leaving_atom": 86}, {"atoms": "Si2–Si3", "group": "SiH₃", "length_ang": 2.358, "bond_order": 0.96, "charge": 0.34, "angle_from_the_leaving_atom": 120}, {"atoms": "Si2–Si4", "group": "SiH₃", "length_ang": 2.349, "bond_order": 0.96, "charge": 0.37, "angle_from_the_leaving_atom": 120}, {"atoms": "Si2–O6", "group": "O(O)", "length_ang": 1.906, "bond_order": 0.42, "charge": -0.49, "hydrogen_bonds_accepted": 1, "angle_from_the_leaving_atom": 83}], "other_changing_bonds": [{"atoms": "O1–H26", "length_ang": 1.111, "bond_order": 0.52}, {"atoms": "F11–H26", "length_ang": 1.255, "bond_order": 0.31}, {"atoms": "O12–H30", "length_ang": 1.271, "bond_order": 0.36}, {"atoms": "O13–H30", "length_ang": 1.152, "bond_order": 0.47}, {"atoms": "O14–H22", "length_ang": 1.592, "bond_order": 0.16}]}, {"point": "intermediate 2", "what": "an adduct", "molecules": "Si₃C₂H₁₂O₄ + HF + 3 H₂O", "free_energy_at_25_C_kJ_per_mol": {"ωB97M-V": 35.2, "PBE0-D3(BJ)": 38.7, "r²SCAN-D4": 39.9, "LC-ωPBE-D3(BJ)": 34.9, "ωB97M-V in C-PCM": 36.0}, "energy_without_thermal_terms_by_ωB97M-V_kJ_per_mol": -18.0, "centre": "Si2", "centre's_charge": 0.61, "centre's_neighbours": [{"atoms": "Si2–H5", "group": "H, which leaves", "length_ang": 1.478, "bond_order": 0.93, "charge": -0.12}, {"atoms": "Si2–O1", "group": "OH₂", "length_ang": 2.362, "bond_order": 0.18, "charge": -0.75, "hydrogen_bonds_accepted": 0, "angle_from_the_leaving_atom": 79}, {"atoms": "Si2–Si3", "group": "SiH₃", "length_ang": 2.346, "bond_order": 0.97, "charge": 0.37, "angle_from_the_leaving_atom": 117}, {"atoms": "Si2–Si4", "group": "SiH₃", "length_ang": 2.346, "bond_order": 0.97, "charge": 0.39, "angle_from_the_leaving_atom": 117}, {"atoms": "Si2–O6", "group": "O(O)", "length_ang": 1.789, "bond_order": 0.54, "charge": -0.5, "hydrogen_bonds_accepted": 1, "angle_from_the_leaving_atom": 92}]}, {"point": "saddle 3", "what": "Between the two ends of its descents, H5–O6 forms, Si2–H5 breaks, O6–O7 breaks, H15 moves from O1 to O12, H28 moves from O12 to O13 and H29 moves from O13 to O10.", "unstable_mode_per_cm": "575i", "that_mode_mostly_changes": ["H5–O6", "O6–O7"], "free_energy_at_25_C_kJ_per_mol": {"ωB97M-V": 107.7, "PBE0-D3(BJ)": 88.5, "r²SCAN-D4": 58.2, "LC-ωPBE-D3(BJ)": 122.1, "ωB97M-V in C-PCM": 107.2}, "energy_without_thermal_terms_by_ωB97M-V_kJ_per_mol": 52.7, "centre": "Si2", "centre's_charge": 0.79, "centre's_neighbours": [{"atoms": "Si2–H5", "group": "H, which leaves", "length_ang": 1.591, "bond_order": 0.59, "charge": -0.16}, {"atoms": "Si2–O1", "group": "OH₂", "length_ang": 1.852, "bond_order": 0.44, "charge": -0.72, "hydrogen_bonds_accepted": 0, "angle_from_the_leaving_atom": 162}, {"atoms": "Si2–Si3", "group": "SiH₃", "length_ang": 2.35, "bond_order": 0.94, "charge": 0.34, "angle_from_the_leaving_atom": 95}, {"atoms": "Si2–Si4", "group": "SiH₃", "length_ang": 2.353, "bond_order": 0.94, "charge": 0.34, "angle_from_the_leaving_atom": 93}, {"atoms": "Si2–O6", "group": "O(O)", "length_ang": 1.715, "bond_order": 0.65, "charge": -0.53, "hydrogen_bonds_accepted": 0, "angle_from_the_leaving_atom": 65}], "other_changing_bonds": [{"atoms": "O1–H15", "length_ang": 1.033, "bond_order": 0.63}, {"atoms": "H5–O6", "length_ang": 1.786, "bond_order": 0.18}, {"atoms": "O6–O7", "length_ang": 1.662, "bond_order": 0.7}, {"atoms": "O12–H15", "length_ang": 1.511, "bond_order": 0.2}]}, {"point": "the products' complex", "molecules": "Si₃H₇OF + C₂H₄O₂ + 4 H₂O", "free_energy_at_25_C_kJ_per_mol": {"ωB97M-V": -436.5, "PBE0-D3(BJ)": -424.5, "r²SCAN-D4": -422.7, "LC-ωPBE-D3(BJ)": -433.8, "ωB97M-V in C-PCM": -437.3}, "energy_without_thermal_terms_by_ωB97M-V_kJ_per_mol": -505.6, "centre": "Si2", "centre's_charge": 1.1, "centre's_neighbours": [{"atoms": "Si2–H5", "group": "H(O), which leaves", "length_ang": 5.12, "bond_order": 0, "charge": 0.39}, {"atoms": "Si2–O1", "group": "OH", "length_ang": 1.652, "bond_order": 0.77, "charge": -0.88, "hydrogen_bonds_accepted": 1}, {"atoms": "Si2–Si3", "group": "SiH₃", "length_ang": 2.355, "bond_order": 0.94, "charge": 0.34}, {"atoms": "Si2–Si4", "group": "SiH₃", "length_ang": 2.355, "bond_order": 0.94, "charge": 0.35}, {"atoms": "Si2–F11", "group": "F", "length_ang": 1.652, "bond_order": 0.57, "charge": -0.6, "hydrogen_bonds_accepted": 0}], "imaginary_modes_counted_as_real_per_cm": ["43i"]}], "barrier": {"at_25_C_kJ_per_mol": {"ωB97M-V": 107.7, "PBE0-D3(BJ)": 88.5, "r²SCAN-D4": 58.2, "LC-ωPBE-D3(BJ)": 122.1, "ωB97M-V in C-PCM": 107.2}, "range_over_the_methods_kJ_per_mol": 63.9, "that_range_as_percent_of_ωB97M-V's_barrier": 59, "by_ωB97M-V_it_runs": "from the separate reactants to saddle 3", "its_parts_by_ωB97M-V_kJ_per_mol": {"energy_in_a_vacuum": 51.6, "the_continuum": 1.1, "zero_point_energy": -0.4, "thermal_enthalpy": -1.6, "minus_T_times_entropy": 57.0}, "the_same_rise_by_the_structures'_B3LYP-D4_kJ_per_mol": 84.5}, "rates": [{"celsius": 25, "barrier_by_ωB97M-V_kJ_per_mol": 107.7, "log10_of_the_rate_per_second_with_1_mol_per_L_of_etchant_with_its_parts_together": {"ωB97M-V": -6.1, "PBE0-D3(BJ)": -2.7, "r²SCAN-D4": 2.6, "LC-ωPBE-D3(BJ)": -8.6, "ωB97M-V in C-PCM": -6.0}}, {"celsius": 80, "barrier_by_ωB97M-V_kJ_per_mol": 118.7, "log10_of_the_rate_per_second_with_1_mol_per_L_of_etchant_with_its_parts_together": {"ωB97M-V": -4.7, "PBE0-D3(BJ)": -1.8, "r²SCAN-D4": 2.6, "LC-ωPBE-D3(BJ)": -6.8, "ωB97M-V in C-PCM": -4.6}}], "another_path": {"mechanism": "oxidation in one step", "points": ["the reactants' complex", {"point": "saddle 4", "what": "Between the two ends of its descents, Si2–O6 forms, H5–O6 forms, Si2–H5 breaks, O6–O7 breaks and H22 moves from O6 to O12.", "unstable_mode_per_cm": "784i", "that_mode_mostly_changes": ["H5–O6", "Si2–H5"], "free_energy_at_25_C_kJ_per_mol": {"ωB97M-V": 134.5, "PBE0-D3(BJ)": 98.7, "r²SCAN-D4": 62.0, "LC-ωPBE-D3(BJ)": 151.1, "ωB97M-V in C-PCM": 139.1}, "energy_without_thermal_terms_by_ωB97M-V_kJ_per_mol": 81.3, "centre": "Si2", "centre's_charge": 0.71, "centre's_neighbours": [{"atoms": "Si2–H5", "group": "H, which leaves", "length_ang": 1.588, "bond_order": 0.62, "charge": -0.05}, {"atoms": "Si2–O1", "group": "OH", "length_ang": 1.655, "bond_order": 0.79, "charge": -0.89, "hydrogen_bonds_accepted": 1, "angle_from_the_leaving_atom": 107}, {"atoms": "Si2–Si3", "group": "SiH₃", "length_ang": 2.357, "bond_order": 0.95, "charge": 0.38, "angle_from_the_leaving_atom": 105}, {"atoms": "Si2–Si4", "group": "SiH₃", "length_ang": 2.352, "bond_order": 0.97, "charge": 0.41, "angle_from_the_leaving_atom": 104}, {"atoms": "Si2–O6", "group": "OH(O)", "length_ang": 2.974, "bond_order": 0.09, "charge": -0.43, "hydrogen_bonds_accepted": 0, "angle_from_the_leaving_atom": 8}], "other_changing_bonds": [{"atoms": "H5–O6", "length_ang": 1.416, "bond_order": 0.27}, {"atoms": "O6–O7", "length_ang": 1.742, "bond_order": 0.62}]}, "the products' complex"], "barrier_at_25_C_kJ_per_mol": {"ωB97M-V": 134.5, "PBE0-D3(BJ)": 98.7, "r²SCAN-D4": 62.0, "LC-ωPBE-D3(BJ)": 151.1, "ωB97M-V in C-PCM": 139.1}}, "net_reaction": {"about": "That bond's reaction with the neutral reagent, between separate molecules in the continuum with no explicit water, each at 1 mol/L but for water, which is pure. The path's own products may differ from these, as by taking up water. Against eight measured equilibria, ωB97M-V's net reactions are 28 kJ/mol (109%) too favourable for the four in which HF replaces a borate's OH, and 6 (47%) off on average for the rest.", "smiles": "CC(=O)OO + O[SiH]([SiH3])[SiH3] >> CC(=O)O + O[Si](O)([SiH3])[SiH3]", "free_energy_at_25_C_kJ_per_mol": {"ωB97M-V": -434.4, "PBE0-D3(BJ)": -424.0, "r²SCAN-D4": -419.8, "LC-ωPBE-D3(BJ)": -435.6, "CCSD(T)": -442.3, "ωB97M-V in C-PCM": -430.1}, "energy_without_thermal_terms_by_ωB97M-V_kJ_per_mol": -443.9}, "other_saddles_or_held_points": {"about": "These are the structures' own B3LYP-D4 energies, with no thermal terms, above the reactants' complex. None is on the paths above.", "list": [{"between": ["intermediate 2", "a side reaction's product"], "is_a_saddle": true, "energy_kJ_per_mol": 33.2, "changing_bonds_ang": ["O–Si 2.55", "O–H 0.97", "O–H 0.97"]}, {"between": ["the products' complex", "a side reaction's product"], "is_a_saddle": true, "energy_kJ_per_mol": 75.4, "changing_bonds_ang": ["O–Si 1.84", "O–H 1.14", "Si–H 1.59", "H–O 1.79", "O–O 1.65", "F–H 1.22", "F–H 1.45", "O–H 1.03"]}, {"between": ["the products' complex", "intermediate 1"], "is_a_saddle": true, "energy_kJ_per_mol": 86.7, "changing_bonds_ang": ["Si–H 1.55", "H–O 1.80", "O–O 1.66", "F–H 1.08", "O–H 1.29"]}, {"between": ["the reactants' complex", "intermediate 2"], "is_a_saddle": false, "energy_kJ_per_mol": 103.7, "changing_bonds_ang": ["Si–O 3.37"]}]}, "starts_in_the_search": 10731, "series": ["Si–H, with OH or SiH₃ on the centre, in which what changes is the number of SiH₃ groups on the centre", "M(OH)–H with two M′H₃ groups, in which what changes is the elements M and M′", "Si(SiH₃)(OH)R–H, in which what changes is the group R on the centre", "Si(SiH₃)₂(OH)–H with each etchant"], "structures_ang": {"the separate cluster": ["O -0.884 -1.201 -1.616", "Si -0.354 0.138 -0.758", "Si -1.498 0.364 1.288", "Si 1.972 0.069 -0.392", "H -0.777 -2.074 -1.207", "H -0.682 1.289 -1.640", "H -1.045 1.600 1.982", "H -2.969 0.446 1.080", "H -1.213 -0.800 2.169", "H 2.719 -0.046 -1.674", "H 2.406 1.311 0.303", "H 2.326 -1.096 0.463"], "the reactants' complex": ["O 0.786 0.841 2.249", "Si 2.131 0.076 1.597", "Si 3.342 1.687 0.390", "Si 1.500 -1.722 0.213", "H 2.979 -0.446 2.706", "O -0.868 2.445 0.969", "O -0.258 2.515 -0.321", "C -0.688 1.563 -1.171", "C -0.026 1.690 -2.505", "O -1.495 0.706 -0.859", "F -1.090 -0.646 3.272", "O -2.461 -0.622 1.359", "O -1.959 -1.641 -2.324", "O -2.442 -2.928 0.045", "H -1.811 -0.755 -1.928", "H 3.423 2.965 1.146", "H 4.721 1.176 0.165", "H 2.718 1.951 -0.931", "H 0.584 -2.657 0.918", "H 0.821 -1.227 -1.011", "H 2.719 -2.473 -0.196", "H -0.212 1.869 1.475", "H 0.516 2.637 -2.607", "H -0.791 1.590 -3.288", "H 0.680 0.850 -2.603", "H 0.122 0.268 2.719", "H -2.460 -1.522 0.912", "H -2.263 -2.565 -0.860", "H -2.753 -1.543 -2.871", "H -2.083 -0.005 0.690", "H -1.736 -0.646 2.375", "H -1.646 -3.432 0.275"], "saddle 1": ["O 0.898 2.224 -1.662", "Si 0.180 1.128 -0.403", "Si 2.104 -0.183 -0.043", "Si -0.365 2.823 1.129", "H -0.851 0.652 -1.355", "O -0.948 -0.164 0.784", "O -0.331 -0.457 2.043", "C -1.157 -0.276 3.098", "C -0.422 -0.523 4.382", "O -2.317 0.060 2.991", "F 1.242 1.419 -3.868", "O 0.236 -2.597 -2.159", "O -1.363 -2.352 -0.215", "O -0.253 -0.833 -4.129", "H 1.615 2.817 -1.387", "H 2.864 -0.316 -1.317", "H 3.007 0.506 0.923", "H 1.840 -1.546 0.482", "H -1.781 3.246 0.944", "H -0.203 2.402 2.545", "H 0.494 4.021 0.915", "H 0.054 -1.942 -2.888", "H -0.197 0.458 4.832", "H 0.517 -1.067 4.221", "H -1.078 -1.076 5.068", "H 1.109 1.792 -2.887", "H 0.193 -3.472 -2.574", "H -1.185 -1.354 0.241", "H -2.279 -2.385 -0.539", "H -0.732 -2.465 -1.036", "H 0.283 -0.011 -4.044", "H -1.174 -0.533 -4.092"], "intermediate 1": ["O 0.238 1.877 -2.233", "Si -0.167 0.984 -0.660", "Si 2.025 0.249 -0.193", "Si -0.983 2.922 0.390", "H -1.088 0.107 -1.422", "O -0.882 -0.141 0.821", "O -0.153 0.060 2.041", "C -0.952 0.198 3.122", "C -0.129 0.463 4.347", "O -2.162 0.128 3.074", "F 0.718 0.557 -4.122", "O -0.776 -3.059 -1.983", "O -0.828 -2.612 0.464", "O 1.252 -1.943 -3.312", "H 0.867 2.614 -2.175", "H 2.896 0.371 -1.395", "H 2.656 1.067 0.880", "H 2.059 -1.171 0.248", "H -2.394 3.163 -0.024", "H -0.958 2.856 1.874", "H -0.193 4.115 -0.024", "H -0.012 -2.612 -2.449", "H -0.503 -0.164 5.169", "H -0.273 1.519 4.627", "H 0.938 0.277 4.176", "H 0.504 1.190 -3.253", "H -1.578 -2.709 -2.402", "H -0.866 -1.567 0.624", "H -1.640 -3.004 0.830", "H -0.814 -2.795 -0.586", "H 2.106 -1.927 -2.853", "H 1.090 -1.014 -3.599"], "saddle 2": ["O 0.171 1.923 -2.216", "Si -0.217 0.942 -0.574", "Si 2.029 0.316 -0.223", "Si -1.024 2.923 0.397", "H -1.103 0.100 -1.412", "O -0.863 -0.179 0.826", "O -0.144 0.069 2.045", "C -0.950 0.143 3.128", "C -0.144 0.455 4.354", "O -2.152 -0.011 3.080", "F 0.664 0.526 -4.060", "O -0.743 -3.048 -1.991", "O -0.661 -2.712 0.407", "O 1.189 -1.891 -3.302", "H 0.826 2.639 -2.175", "H 2.839 0.473 -1.461", "H 2.660 1.166 0.824", "H 2.137 -1.099 0.222", "H -2.362 3.255 -0.168", "H -1.166 2.835 1.874", "H -0.116 4.062 0.089", "H 0.013 -2.570 -2.470", "H 0.932 0.337 4.181", "H -0.477 -0.197 5.173", "H -0.355 1.499 4.637", "H 0.413 1.288 -3.096", "H -1.568 -2.675 -2.345", "H -0.761 -1.715 0.604", "H -1.414 -3.167 0.820", "H -0.710 -2.863 -0.734", "H 2.046 -1.878 -2.851", "H 1.010 -0.948 -3.581"], "intermediate 2": ["O 0.873 2.168 -1.886", "Si -0.258 0.787 -0.339", "Si 1.923 0.242 0.332", "Si -1.134 2.868 0.296", "H -0.719 0.218 -1.622", "O -1.265 -0.363 0.590", "O -1.051 -0.136 1.995", "C -2.214 -0.076 2.693", "C -1.929 0.196 4.139", "O -3.304 -0.213 2.185", "F 0.763 -1.842 -3.511", "O -0.666 -3.047 0.294", "O 1.867 0.631 -3.845", "O 1.214 -3.195 -1.580", "H 1.566 2.778 -1.588", "H 2.691 -0.313 -0.814", "H 2.626 1.462 0.812", "H 1.928 -0.764 1.426", "H -1.987 3.418 -0.791", "H -1.965 2.754 1.524", "H -0.034 3.830 0.562", "H -0.952 -2.111 0.401", "H -2.244 1.230 4.354", "H -0.865 0.083 4.380", "H -2.538 -0.484 4.752", "H 1.280 1.627 -2.619", "H 0.510 -3.121 -0.870", "H -1.467 -3.531 0.041", "H 1.511 -0.275 -3.709", "H 2.829 0.535 -3.776", "H 2.054 -2.954 -1.158", "H 0.958 -2.400 -2.666"], "saddle 3": ["O 1.011 0.144 -0.823", "Si -0.141 1.510 -1.310", "Si 1.092 3.245 -0.315", "Si 0.162 1.214 -3.625", "H -1.464 2.371 -1.509", "O -1.519 0.911 -0.482", "O -1.325 -0.451 0.451", "C -1.752 -0.267 1.679", "C -2.317 1.059 2.091", "O -1.656 -1.223 2.460", "F 0.613 -2.130 -1.960", "O 1.735 -0.226 1.588", "O 0.576 -2.676 2.005", "O 0.400 -3.857 -0.356", "H 1.303 0.001 0.158", "H 2.543 2.949 -0.164", "H 0.952 4.473 -1.144", "H 0.546 3.549 1.037", "H -0.915 0.344 -4.178", "H 0.044 2.544 -4.284", "H 1.470 0.618 -4.013", "H -0.474 -4.278 -0.415", "H -3.168 1.328 1.450", "H -1.552 1.839 1.962", "H -2.630 1.008 3.141", "H 0.867 -0.757 -1.235", "H 2.701 -0.228 1.673", "H 1.441 -1.142 1.815", "H -0.304 -2.268 2.213", "H 0.808 -3.230 2.767", "H 0.454 -3.454 0.563", "H 0.499 -2.919 -1.238"], "the products' complex": ["O 1.772 0.166 0.200", "Si 2.133 -0.167 -1.378", "Si 1.891 -2.438 -1.953", "Si 1.096 1.413 -2.783", "H -1.770 -2.074 1.333", "O -1.059 -2.583 0.881", "O -1.466 1.080 0.604", "C -0.905 2.055 1.111", "C -1.645 3.183 1.761", "O 0.404 2.193 1.115", "F 3.751 0.139 -1.507", "O -3.007 -0.860 1.935", "O -0.648 -0.798 -1.240", "O 1.313 -1.761 1.898", "H 1.630 -0.582 0.867", "H 3.212 -3.015 -2.330", "H 0.987 -2.564 -3.124", "H 1.345 -3.233 -0.826", "H 0.440 0.714 -3.918", "H 0.074 2.195 -2.043", "H 2.099 2.361 -3.341", "H 0.422 -2.100 1.612", "H -2.717 2.962 1.813", "H -1.240 3.366 2.768", "H -1.482 4.099 1.170", "H -0.923 -0.075 -0.629", "H 0.880 1.397 0.712", "H -1.292 -0.787 -1.963", "H -2.964 -0.707 2.891", "H -0.934 -2.094 0.037", "H 1.183 -1.413 2.794", "H -2.581 -0.073 1.535"], "saddle 4": ["O 0.571 2.253 -0.720", "Si -0.936 2.011 -0.081", "Si -1.205 2.959 2.060", "Si -2.552 2.569 -1.696", "H -1.116 0.447 0.130", "O -0.931 -0.904 0.509", "O -0.857 -2.582 0.974", "C 0.003 -3.276 0.289", "C -0.060 -4.757 0.596", "O 0.802 -2.827 -0.539", "F 2.399 0.985 0.551", "O 0.873 -0.232 2.310", "O 1.118 0.710 -2.961", "O 2.237 -0.744 -1.140", "H 1.736 1.104 -3.597", "H -2.365 2.319 2.731", "H 0.022 2.748 2.867", "H -1.459 4.418 1.930", "H -3.896 2.276 -1.136", "H -2.454 4.016 -2.020", "H -2.337 1.769 -2.928", "H -0.259 -0.650 1.231", "H 0.949 -5.097 0.870", "H -0.770 -4.988 1.399", "H -0.361 -5.278 -0.327", "H 1.341 1.867 -0.197", "H 1.320 -1.031 2.629", "H 2.335 -0.025 -0.370", "H 0.897 1.428 -2.324", "H 1.538 0.231 1.738", "H 1.818 -0.248 -1.927", "H 1.601 -1.469 -0.851"]}, "run_times": ["search by a learned potential (OrbMol-v2) plus a model of solvation, 2 runs (32 atoms): 440 to 909 s each on 32 vCPUs (AMD EPYC).", "convergence of saddles, with the descents to their ends, by B3LYP-D4 in C-PCM water, in PySCF, 11 runs (32 atoms): 81 to 2,952 s each on 16 vCPUs (AMD EPYC, Intel Xeon).", "relaxation of the lowest candidates by B3LYP-D4 in C-PCM water, in PySCF, 4 runs (32 atoms): 382 to 913 s each on 16 vCPUs (AMD EPYC).", "vibrations by B3LYP-D4 in C-PCM water, in PySCF, 9 runs (32 atoms): 806 to 1,370 s each on 32 vCPUs (AMD EPYC, Intel Xeon).", "def2-TZVPD single points in PySCF, in four functionals in SMD water, and in ωB97M-V also in C-PCM and a vacuum, 10 runs (32 atoms): 764 to 1,018 s each on 8 vCPUs (AMD EPYC, Intel Xeon).", "search by a learned potential (OrbMol-v2) plus a model of solvation, 4 runs (12 to 20 atoms): 17 to 1,059 s each on 16 vCPUs (AMD EPYC).", "relaxation of the lowest candidates by B3LYP-D4 in C-PCM water, in PySCF, 6 runs (8 to 20 atoms): 30 to 468 s each on 4 vCPUs (AMD EPYC).", "vibrations by B3LYP-D4 in C-PCM water, in PySCF, 4 runs (8 to 13 atoms): 50 to 368 s each on 4 vCPUs (AMD EPYC).", "vibrations by B3LYP-D4 in C-PCM water, in PySCF, 2 runs (20 atoms): 291 to 301 s each on 16 vCPUs (AMD EPYC).", "def2-TZVPD single points in PySCF, in four functionals in SMD water, and in ωB97M-V also in C-PCM and a vacuum, 6 runs (8 to 20 atoms): 44 to 441 s each on 4 vCPUs (AMD EPYC).", "search by a learned potential (OrbMol-v2) plus a model of solvation, 2 runs (8 to 9 atoms): 22 to 279 s each on 4 vCPUs (AMD EPYC)."]}